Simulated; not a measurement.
{"formula": "CoNb4C2S4", "space_group": "P2/m", "property": "relaxed structure and formation energy", "method": {"name": "r²SCAN", "program": "dft", "known_error": "On magnetic metals in our tests, it missed measured formation enthalpies by 0.08 eV per atom and volumes by 2% on average. Its competing phases and elements may have used any of our builds. Put on one zero, their energies agreed within 0.13 meV per atom in nine of ten, but about one magnetic run in fifty ended in another state."}, "notes": ["A learned potential took the relaxation's first steps, and DFT finished it. No distortion of lower symmetry was looked for, except any that an order of spins or orbitals brings, so the crystal may be unstable against one.", "The hull is built from a list of measured and predicted phases of these elements, in the same method. Most of those were relaxed by a learned potential and then loosely by DFT, which in a few left the potential's cell as it was.", "In our tests the cohesive energies of 22 transition metals missed by 0.4 eV per atom on average, and a compound carries its elements' errors in proportion.", "The states at the Fermi level are averaged over about 0.1 eV.", "A label such as Nb1 counts that element's sites, in the structure's order.", "Our list of phases has no other structure of this formula, so none was compared.", "The relaxed crystal is itself among the listed phases, one from the Materials Project.", "r²SCAN can give a metal moments that are too large, or that the real one lacks, and can choose the wrong order.", "r²SCAN puts the magnetic metals Cr, Fe and Co too low in energy beside many of their compounds, so this crystal's energy above the hull may be too high."], "values": {"formation_energy_eV_per_atom": -0.955, "energy_above_hull_meV_per_atom": 14, "cohesive_energy_eV_per_atom": 6.18, "band_gap_eV": 0.0, "states_at_fermi_level_per_eV_per_atom": 0.27, "unenhanced_sommerfeld_coefficient_mJ_per_K2_per_mol_of_atoms": 0.63, "density_g_per_cm3": 6.0, "volume_Å3_per_atom": 14.66, "magnetic_order": "antiferromagnetic", "kind_of_order_is_decided_in_this_method": true, "net_moment_μB_per_formula_unit": 0.0, "dimensions_of_bonding": 3, "is_polar": false, "nearest_neighbours_Å": {"Nb–C": 2.2, "Co–S": 2.37}, "neighbours": {"Co": "6 S (2 at 2.37 and 4 at 2.40 Å) and 2 Nb at 3.06 Å [CoS₆ octahedron]", "Nb1": "3 C (2 at 2.22 and 1 at 2.28 Å), 3 S (1 at 2.50 and 2 at 2.54 Å), 3 Nb (1 at 2.95 and 2 at 3.00 Å) and 1 Co at 3.06 Å [NbC₃S₃ octahedron, angles 82 to 97°]", "Nb2": "3 C (1 at 2.20 and 2 at 2.25 Å), 3 S (2 at 2.52 and 1 at 2.56 Å) and 3 Nb (2 at 3.00 and 1 at 3.04 Å) [NbC₃S₃ octahedron, angles 81 to 97°]", "C1": "6 Nb (2 at 2.20 and 4 at 2.22 Å)", "C2": "6 Nb (4 at 2.25 and 2 at 2.28 Å)", "S1": "1 Co at 2.37 Å and 3 Nb (1 at 2.50 and 2 at 2.52 Å)", "S2": "2 Co at 2.40 Å and 3 Nb (2 at 2.54 and 1 at 2.56 Å)"}, "shortest_distances_of_other_pairs_Å": {"Co–Co": 3.33}, "lowest_mixture_of_other_formulas": [{"formula": "Nb2S3", "space_group": "P6_322", "share_of_atoms": 0.606, "formation_energy_eV_per_atom": -1.341, "structure_is_from": "our own calculations"}, {"formula": "Nb6C5", "space_group": "C2/m", "share_of_atoms": 0.222, "formation_energy_eV_per_atom": -0.699, "structure_is_from": "the Materials Project"}, {"formula": "Co", "share_of_atoms": 0.091}, {"formula": "C", "share_of_atoms": 0.081}], "energy_above_that_mixture_meV_per_atom": 14}, "structure": {"cell": {"a": 5.753, "b": 3.326, "c": 8.63, "beta": 102.43}, "sites": [["Co", "1a", 0, 0, 0], ["Nb", "2m", 0.1146, 0, 0.3629], ["Nb", "2n", 0.3698, 0.5, 0.6357], ["C", "1f", 0, 0.5, 0.5], ["C", "1g", 0.5, 0, 0.5], ["S", "2m", 0.2763, 0, 0.8323], ["S", "2n", 0.2269, 0.5, 0.1682]], "relaxed_in": "r²SCAN", "before_relaxation": {"source": "a calculated one from the Materials Project", "space_group": "P2/m", "cell": {"a": 5.739, "b": 3.335, "c": 8.53, "beta": 102.63}, "sites": [["Co", "1a", 0, 0, 0], ["Nb", "2m", 0.1161, 0, 0.3613], ["Nb", "2n", 0.3733, 0.5, 0.6396], ["C", "1f", 0, 0.5, 0.5], ["C", "1g", 0.5, 0, 0.5], ["S", "2m", 0.2786, 0, 0.8406], ["S", "2n", 0.2207, 0.5, 0.1563]]}}, "notes_on_the_results": {"notes": ["Through its 6 S, Co shares faces with 2 Nb, edges with 2 Co, and corners with 12 Nb. Through its 3 C and 3 S, Nb1 shares a face with 1 Co, edges with 9 Nb, and corners with 2 Co and 3 Nb (Nb–C–Nb 180°). Through its 3 C and 3 S, Nb2 shares edges with 9 Nb, and corners with 4 Co and 3 Nb (Nb–C–Nb 180°).", "The formation energy is relative to ferromagnetic fcc Co (lower in r²SCAN than its usual form), bcc Nb, graphite and orthorhombic S₈."]}, "run_times": {"relaxation_and_ground_state": ["The learned potential PET-OMat, first guess at the structure, which DFT may not use (11 atoms): 9 s on 4 vCPUs (AMD EPYC).", "r²SCAN single point, 2 runs (11 atoms): 12 s (60 k-points, spin-polarised) and 16 s (294 k-points, light settings) on 4 vCPUs (AMD EPYC).", "r²SCAN single point, 23 runs (spin-polarised): from 9 s (11 atoms, 320 k-points, light settings) to 47 s (44 atoms, 80 k-points, light settings) on 16 vCPUs (AMD EPYC), summing to 7.1 min.", "r²SCAN relaxation, 2 runs (spin-polarised): 26 s (11 atoms, 252 k-points, 7 steps) and 43 s (22 atoms, 144 k-points, 5 steps) on 16 vCPUs (AMD EPYC).", "r²SCAN single point with band energies (22 atoms, 320 k-points, bands at 216 k-points, spin-polarised): 59 s on 16 vCPUs (AMD EPYC).", "Together these used 2.5 vCPU-hours."]}}